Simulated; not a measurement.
{"property": "core-level binding energies and their shifts (XPS)", "surface": "amorphous Al₂O₃ with 7.2 OH per nm²", "species": "Ta(NtBu)(NEt2)3 ((tert-butylimido)tris(diethylamido)tantalum), after a reaction on the surface. It has become C16H41N4Ta (with H2 from the slab, bonded to the surface's O). Within the slab 2 O–H bonds opened.", "structure_from": "r²SCAN+rVV10 in our DFT code relaxed it, after a search with a learned potential. That search was for the whole adsorbate and met this product on the way, so other products may lie lower, and the barrier to it wasn't calculated. In that functional it lies at -2.18 eV from the clean slab and the free adsorbate.", "series": ["Core levels of the products of the adsorption of compounds of Ta on amorphous Al₂O₃ with 7.2 OH per nm², changing the ligands", "Core levels of the products of the adsorption of Ta(NtBu)(NEt2)3 on hydroxylated amorphous oxides, changing the oxide"], "slab": "The slab was cut from a glass that the learned potential PET-MAD-S 1.6 quenched from the melt, and that r²SCAN+rVV10 relaxed to zero stress. Its lower part is held, and carries three split water molecules. That potential placed the water, and annealed the slab, and r²SCAN+rVV10 then chose among several forms. The cell holds 2 copies of that patch, and the counts and areas in its description are for one. Here its cell has 72 Al, 122 O, 67 H, Ta, 16 C and 4 N in all, on 2.22 nm², which makes 0.45 of the added species per nm². This is one patch of 1.1 nm² of one glass, whose sites differ from each other and from other patches'. The clean face is metastable, as a rearranged form of a slab of 111 atoms lies about 1.0 eV lower in r²SCAN+rVV10.", "definition": "A binding energy is the energy that takes one electron out of that atom's core shell, with the other electrons relaxed and the nuclei held, as in the main line of an X-ray photoelectron spectrum (XPS). It counts from the clean face's vacuum level, with the substrate's own lines held where they are on the clean face, as spectra are aligned in practice. A measured spectrum counts from the sample's Fermi level, and so lies several eV lower, so it's the distances between the lines here, the substrate's included, that compare with one. A shift is this line less the other, so that a positive one is a higher binding energy. Its initial-state part is the change in the depth of the shell's Kohn–Sham level without a hole, and its final-state part is the rest, which is negative where the hole is better screened. Satellites, multiplets and vibrations are left out.", "method": "Plane-wave PAW DFT in VASP 6.6.1, in r²SCAN, HSE06 and PBEsol, all on that one structure, with a cutoff of 450 eV, real-space projectors, Gaussian smearing of 0.05 eV, the Γ point, and the Coulomb kernel cut off across the vacuum. The PAW files are Al_GW, O, H, Ta_pv, C and N_GW. Each energy is the difference of two self-consistent total energies, with and without the hole (ΔSCF). The hole is spherical and has no spin, and the rest of the core is frozen. The runs have no spin. The electron leaves the slab. Our own classical correction turns the thin slab, with a hole in every cell, into a thick solid with one hole. It treats the hole as a charge in a layered dielectric (after Komsa and Pasquarello, Phys. Rev. Lett. 110, 095505, 2013), whose permittivity is the slab's own answer to a field in r²SCAN. With a hole the bands' fillings are held, with few or no empty bands, so VASP's warnings of too few bands and of their order are expected. The energy is minimised until a step gains under 3 meV, or for at most 16 steps (twice, if those still gain over 30), in PBEsol from the ground state's orbitals, and then in each other functional from the last one's. That aims at the state which grows out of the ground state, though where the hole pulls an empty level down, electrons can drift into it. Charges are Bader's, from critic2, and count the hole's own. They're only a rough guide to a shift, since a hole makes its atom's basin swell, and the border between two atoms of one element moves easily. So a species' gain of Bader electrons overstates what the hole draws from the slab, most of all where its atom is bonded to the surface. A bond here is a distance within about 0.4 Å of the sum of two covalent radii.", "scale": "The calculation gives only differences, so each functional is made to match one measured line of each element, which no shift depends on: Ta 4f7/2 at 21.6 eV from the Fermi level in tantalum (as given by the X-Ray Data Booklet), with HSE06 made to match r²SCAN on TaCl5 gas instead; N 1s at 405.52 eV in NH3 gas (as given by Jana and Herbert, 2023); C 1s at 290.84 eV in CH4 gas (as given by Wang and Chong, 2025); O 1s at 539.9 eV in H2O gas (as given by Ozaki et al., 2016); Al 2p3/2 at 72.7 eV from the Fermi level in aluminium (as given by Preobrajenski et al., 2021), with HSE06 made to match r²SCAN on AlCl3 gas instead. ", "known_errors": "Our lab check was on OH, water and small molecules on oxides, half of them on TiO₂. r²SCAN missed 14 measured shifts between two lines of one element in one sample by 0.30 eV on average, or 11% of their mean size (HSE06 by 0.31 eV and PBEsol by 0.29 eV), and by 1.1 at most, and had the right sign in 14 of the 14 of 0.2 eV or more. It missed 4 distances between lines of unlike elements by 0.34 eV on average, or 0.16% (HSE06 by 0.26 eV and PBEsol by 0.53 eV), and by 0.5 at most. That met our own marks. It had no case like this one, with such a species on this sort of substrate, so these values' errors may be larger. A transition metal's own line in a compound is less sure: r²SCAN missed 6 measured shifts of Ti, Cr, Fe and Co between gases by 0.45 eV on average, or 18% (HSE06 by 0.30 eV). The scale of Ta and Al is set in a metallic crystal, and carries over to other materials less well. On such scales r²SCAN's binding energies of gases were off from measurements by -0.1 to +0.1 eV for Sn, -1.2 to -0.3 eV for Ti, -1.1 to -0.3 eV for Cr, +0.3 to +0.4 eV for Fe and +0.2 to +0.9 eV for Co (at most 0.3%), and no other element was tested. A distance between such a line and another element's has that error too, and shifts between like compounds should be surer. On the molecules by which we chose the PAW files, r²SCAN's shifts differed on average from those of all-electron PySCF, whose whole core relaxes, by 0.19 eV for Ta (6%; 3 molecules; 0.07 eV in the final-state part alone), 0.04 eV for N (1%; 8 molecules; 0.02 eV in the final-state part alone), 0.05 eV for C (1%; 10 molecules; 0.03 eV in the final-state part alone), 0.03 eV for O (2%; 8 molecules; 0.05 eV in the final-state part alone) and 0.15 eV for Al (6%; 6 molecules; 0.09 eV in the final-state part alone). In tests on a few insulators and semiconductors, a line moved by 0.03 eV on average and 0.16 at most with the holes twice as far apart, at the same coverage (21 holes, in PBEsol); by 0.03 eV on average and 0.10 at most with a thicker slab (9 holes, in PBEsol); by 0.01 eV on average and 0.08 at most with a finer k-mesh (15 holes, in PBEsol); by 0.03 eV on average and 0.13 at most with a cutoff of 600 eV and exact projectors (9 holes, in r²SCAN). Between our thin slabs of one compound, the distance of the substrate's own lines from each other varies by up to about 0.4 eV (0.7 in SrTiO₃). No shift of a surface species from a free molecule was checked against measurements, and such a one also has the error of the face's vacuum level. The lines are for this coverage, and include the field of the species in the other cells. In three PBEsol tests outside metals, a quarter of the coverage moved a line by 0.14 to 0.37 eV, or 14 to 27% of the species' change to the vacuum level. A line also depends on its structure: bonds 0.02 Å shorter moved one molecule's Hf 4f by 0.22 eV.", "substrate": {"about": "Its own lines are of a hole on one atom near the clean slab's middle, which is only 5 Å under its outermost atoms, moved by their initial-state shifts to the mean of that element's atoms there.", "binding_energy_eV": {"Al 2p3/2": {"r²SCAN": 79.2, "HSE06": 79.16, "PBEsol": 78.93}, "O 1s": {"r²SCAN": 536.03, "HSE06": 535.99, "PBEsol": 536.04}}, "standard_deviation_of_those_atoms'_levels_in_r²SCAN_eV": {"Al": 0.38, "O": 0.44}, "electronic_permittivity_in_the_slab's_middle_in_r²SCAN": 2.8, "change_of_the_vacuum_level_from_the_clean_face's_in_r²SCAN_eV": -0.51}, "lines": [{"line": "Ta 4f7/2", "atom": "Ta1", "which_is": "Ta in C16H41N4Ta, bonded to 4 N, and to O of the surface", "atoms_like_it_with_itself": 1, "bond_lengths_ang": {"N": [1.8, 1.96, 2.26, 2.32], "surface O": [1.97]}, "height_over_the_clean_face's_outermost_heavy_atom_ang": 1.6, "binding_energy_eV": {"r²SCAN": 29.59, "HSE06": 29.51, "PBEsol": 29.14}, "shifts": [{"from": "free Ta(NtBu)(NEt2)3's Ta bonded to 4 N", "eV": {"r²SCAN": 0.76, "HSE06": 0.79, "PBEsol": 0.69}, "initial-state_part_in_r²SCAN_eV": 1.3, "final-state_part_in_r²SCAN_eV": -0.54}], "in_r²SCAN": {"bader_charge_without_and_with_the_hole_e": [2.5, 2.28], "species'_gain_of_bader_electrons_with_the_hole": 0.22, "correction_for_the_hole's_images_already_included_eV": 2.0}}, {"line": "N 1s", "atom": "N2", "which_is": "N in C16H41N4Ta, bonded to H, 2 C and Ta", "atoms_like_it_with_itself": 1, "bond_lengths_ang": {"H": [1.06], "C": [1.49, 1.49], "Ta": [2.26]}, "hydrogen_bonds": ["donated to O, 1.62 Å from the H"], "height_over_the_clean_face's_outermost_heavy_atom_ang": 1.3, "binding_energy_eV": {"r²SCAN": 404.21, "HSE06": 404.32, "PBEsol": 404.28}, "shifts": [{"from": "free Ta(NtBu)(NEt2)3's N bonded to 2 C and Ta", "eV": {"r²SCAN": 1.39, "HSE06": 1.46, "PBEsol": 1.29}, "initial-state_part_in_r²SCAN_eV": 1.6, "final-state_part_in_r²SCAN_eV": -0.21}], "in_r²SCAN": {"bader_charge_without_and_with_the_hole_e": [-1.24, -1.22], "species'_gain_of_bader_electrons_with_the_hole": 0.11, "correction_for_the_hole's_images_already_included_eV": 1.94}}, {"line": "N 1s", "atom": "N3", "which_is": "N in C16H41N4Ta, bonded to H, 2 C and Ta", "atoms_like_it_with_itself": 1, "bond_lengths_ang": {"H": [1.02], "C": [1.49, 1.49], "Ta": [2.32]}, "height_over_the_clean_face's_outermost_heavy_atom_ang": 1.3, "binding_energy_eV": {"r²SCAN": 404.92, "HSE06": 405.03, "PBEsol": 404.97}, "shifts": [{"from": "free Ta(NtBu)(NEt2)3's N bonded to 2 C and Ta", "eV": {"r²SCAN": 2.11, "HSE06": 2.17, "PBEsol": 1.98}, "initial-state_part_in_r²SCAN_eV": 2.21, "final-state_part_in_r²SCAN_eV": -0.1}], "in_r²SCAN": {"bader_charge_without_and_with_the_hole_e": [-1.2, -1.22], "species'_gain_of_bader_electrons_with_the_hole": 0.09, "correction_for_the_hole's_images_already_included_eV": 1.95}}, {"line": "C 1s", "atom": "C4", "which_is": "C in C16H41N4Ta, bonded to 2 H, N and C", "atoms_like_it_with_itself": 6, "bond_lengths_ang": {"H": [1.09, 1.1], "N": [1.49], "C": [1.52]}, "height_over_the_clean_face's_outermost_heavy_atom_ang": 0.9, "binding_energy_eV": {"r²SCAN": 290.82, "HSE06": 290.88, "PBEsol": 290.76}, "shifts": [{"from": "free Ta(NtBu)(NEt2)3's C bonded to 2 H, N and C (the mean of 6 such atoms, at 290.82 eV in r²SCAN, which lie from 290.63 to 291.03)", "eV": {"r²SCAN": -0.01, "HSE06": 0.02, "PBEsol": -0.07}, "initial-state_part_in_r²SCAN_eV": 0.65, "final-state_part_in_r²SCAN_eV": -0.66}], "in_r²SCAN": {"bader_charge_without_and_with_the_hole_e": [0.32, -0.76], "species'_gain_of_bader_electrons_with_the_hole": 0.08, "range_of_the_like_atoms'_initial-state_shifts_from_this_one_eV": [-0.24, 0.3], "correction_for_the_hole's_images_already_included_eV": 1.93}}, {"line": "N 1s", "atom": "N5", "which_is": "N in C16H41N4Ta, bonded to 2 C and Ta", "atoms_like_it_with_itself": 1, "bond_lengths_ang": {"C": [1.47, 1.48], "Ta": [1.96]}, "height_over_the_clean_face's_outermost_heavy_atom_ang": 2.3, "binding_energy_eV": {"r²SCAN": 403.56, "HSE06": 403.62, "PBEsol": 403.71}, "shifts": [{"from": "free Ta(NtBu)(NEt2)3's N bonded to 2 C and Ta", "eV": {"r²SCAN": 0.74, "HSE06": 0.76, "PBEsol": 0.72}, "initial-state_part_in_r²SCAN_eV": 1.39, "final-state_part_in_r²SCAN_eV": -0.65}], "in_r²SCAN": {"bader_charge_without_and_with_the_hole_e": [-1.21, -1.17], "species'_gain_of_bader_electrons_with_the_hole": 0.12, "correction_for_the_hole's_images_already_included_eV": 2.0}}, {"line": "N 1s", "atom": "N6", "which_is": "N in C16H41N4Ta, bonded to C and Ta", "atoms_like_it_with_itself": 1, "bond_lengths_ang": {"C": [1.44], "Ta": [1.8]}, "height_over_the_clean_face's_outermost_heavy_atom_ang": 3.1, "binding_energy_eV": {"r²SCAN": 401.55, "HSE06": 401.64, "PBEsol": 401.75}, "shifts": [{"from": "free Ta(NtBu)(NEt2)3's N bonded to C and Ta", "eV": {"r²SCAN": -0.01, "HSE06": 0.03, "PBEsol": -0.04}, "initial-state_part_in_r²SCAN_eV": 0.59, "final-state_part_in_r²SCAN_eV": -0.6}], "in_r²SCAN": {"bader_charge_without_and_with_the_hole_e": [-1.25, -1.14], "species'_gain_of_bader_electrons_with_the_hole": 0.16, "correction_for_the_hole's_images_already_included_eV": 2.01}}, {"line": "C 1s", "atom": "C7", "which_is": "C in C16H41N4Ta, bonded to N and 3 C", "atoms_like_it_with_itself": 1, "bond_lengths_ang": {"N": [1.44], "C": [1.53, 1.54, 1.54]}, "height_over_the_clean_face's_outermost_heavy_atom_ang": 4.2, "binding_energy_eV": {"r²SCAN": 290.77, "HSE06": 290.87, "PBEsol": 290.85}, "shifts": [{"from": "free Ta(NtBu)(NEt2)3's C bonded to N and 3 C", "eV": {"r²SCAN": -0.04, "HSE06": -0.02, "PBEsol": -0.08}, "initial-state_part_in_r²SCAN_eV": 0.48, "final-state_part_in_r²SCAN_eV": -0.52}], "in_r²SCAN": {"bader_charge_without_and_with_the_hole_e": [0.47, -0.67], "species'_gain_of_bader_electrons_with_the_hole": 0.12, "correction_for_the_hole's_images_already_included_eV": 2.1}}, {"line": "C 1s", "atom": "C8", "which_is": "C in C16H41N4Ta, bonded to 3 H and C", "atoms_like_it_with_itself": 9, "bond_lengths_ang": {"H": [1.09, 1.09, 1.09], "C": [1.54]}, "height_over_the_clean_face's_outermost_heavy_atom_ang": 5.1, "binding_energy_eV": {"r²SCAN": 289.75, "HSE06": 289.8, "PBEsol": 289.76}, "shifts": [{"from": "free Ta(NtBu)(NEt2)3's C bonded to 3 H and C (the mean of 3 such atoms, at 289.68 eV in r²SCAN)", "eV": {"r²SCAN": 0.06, "HSE06": 0.09, "PBEsol": 0.03}, "initial-state_part_in_r²SCAN_eV": 0.59, "final-state_part_in_r²SCAN_eV": -0.53}], "in_r²SCAN": {"bader_charge_without_and_with_the_hole_e": [0.03, -1.08], "species'_gain_of_bader_electrons_with_the_hole": 0.1, "range_of_the_like_atoms'_initial-state_shifts_from_this_one_eV": [-0.27, 0.44], "correction_for_the_hole's_images_already_included_eV": 2.14}}, {"line": "O 1s", "atom": "O9", "which_is": "surface O bonded to Al, and to Ta of the species", "atoms_like_it_with_itself": 1, "bond_lengths_ang": {"Al": [1.75], "species Ta": [1.97]}, "hydrogen_bonds": ["accepted from O, 2.17 Å from the H"], "height_over_the_clean_face's_outermost_heavy_atom_ang": -0.3, "binding_energy_eV": {"r²SCAN": 534.88, "HSE06": 534.84, "PBEsol": 534.99}, "shifts": [{"from": "the substrate's own line", "eV": {"r²SCAN": -1.15, "HSE06": -1.15, "PBEsol": -1.06}, "initial-state_part_in_r²SCAN_eV": -0.51, "final-state_part_in_r²SCAN_eV": -0.64}], "in_r²SCAN": {"bader_charge_without_and_with_the_hole_e": [-1.43, -0.84], "correction_for_the_hole's_images_already_included_eV": 1.9}}, {"line": "O 1s", "atom": "O10", "which_is": "surface O bonded to 2 Al", "atoms_like_it_with_itself": 1, "bond_lengths_ang": {"Al": [1.76, 1.76]}, "hydrogen_bonds": ["accepted from N, 1.62 Å from the H"], "height_over_the_clean_face's_outermost_heavy_atom_ang": -1.0, "binding_energy_eV": {"r²SCAN": 534.45, "HSE06": 534.39, "PBEsol": 534.57}, "shifts": [{"from": "the substrate's own line", "eV": {"r²SCAN": -1.58, "HSE06": -1.6, "PBEsol": -1.47}, "initial-state_part_in_r²SCAN_eV": -1.46, "final-state_part_in_r²SCAN_eV": -0.12}], "in_r²SCAN": {"bader_charge_without_and_with_the_hole_e": [-1.6, -0.9], "correction_for_the_hole's_images_already_included_eV": 1.82}}], "agreement_of_the_functionals": {"shifts_whose_sign_they_agree_on": 6, "shifts_whose_sign_they_disagree_on": 0, "other_shifts_within_0.1_eV_of_zero_in_one_or_more": 4, "their_mean_span": "0.10 eV, or 13% of the shifts' mean size"}, "clean_face's_top_atoms'_binding_energies_in_r²SCAN_eV": ["O bonded to H and 2 Al, 1.3 Å deep: 537.32", "O bonded to H and 2 Al, 2.4 Å deep: 537.54", "O bonded to H and Al, 0.0 Å deep: 536.31", "O bonded to H and Al, 0.5 Å deep: 537.19", "O bonded to H and 3 Al, 2.9 Å deep: 537.35", "O bonded to 3 Al, 2.8 Å deep: 535.97", "O bonded to 3 Al, 2.8 Å deep: 536.76", "O bonded to 2 Al, 2.5 Å deep: 535.84"], "structure": {"about": "In Å, with z along the outward normal. The atoms with lines are numbered, and the rest of the species and the slab's nearest atoms follow.", "cell_ang": [[14.947, 0.0, 0.0], [-0.473, 14.837, 0.0], [0.0, 0.0, 28.0]], "atoms": ["Ta1 0.00 0.00 0.00", "N2 2.23 0.06 -0.37", "N3 -2.18 -0.68 -0.39", "C4 2.76 1.40 -0.73", "N5 -0.40 1.82 0.61", "N6 0.14 -1.00 1.49", "C7 0.26 -2.00 2.53", "C8 -0.97 -1.95 3.43", "O9 -0.09 -0.20 -1.96", "O10 2.48 -1.34 -2.65", "H 2.31 -0.51 -1.26", "H -2.15 -0.55 -1.40", "C 1.49 -1.68 3.41", "C 0.41 -3.40 1.94", "H -1.08 -0.95 3.88", "H -0.88 -2.68 4.24", "H -1.88 -2.17 2.88", "H 1.49 -2.33 4.29", "H 1.46 -0.64 3.73", "H 2.42 -1.86 2.86", "H 1.23 -3.44 1.21", "H -0.50 -3.71 1.42", "H 0.61 -4.13 2.73", "C -1.84 3.04 2.27", "C -0.52 2.34 1.98", "C -0.67 2.82 -0.44", "C 0.12 4.11 -0.31", "H -2.69 2.40 2.06", "H -1.96 3.96 1.70", "H -1.88 3.31 3.33", "H -0.39 1.49 2.65", "H 0.30 3.04 2.18", "H -1.75 3.05 -0.46", "H -0.43 2.36 -1.40", "H -0.15 4.67 0.58", "H -0.09 4.75 -1.18", "H 1.19 3.91 -0.30", "C 3.12 2.25 0.47", "C 3.13 -0.69 0.54", "C 4.55 -0.84 0.00", "H 3.39 3.25 0.12", "H 3.97 1.85 1.02", "H 2.28 2.33 1.16", "H 3.64 1.27 -1.37", "H 2.01 1.91 -1.34", "H 3.12 -0.22 1.52", "H 2.68 -1.68 0.65", "H 5.09 0.11 -0.01", "H 5.10 -1.53 0.63", "H 4.53 -1.23 -1.02", "C -1.56 -2.99 -1.09", "C -2.41 -2.14 -0.18", "C -3.32 0.13 0.12", "C -3.55 -0.06 1.61", "H -1.83 -4.04 -0.96", "H -0.49 -2.91 -0.89", "H -1.72 -2.73 -2.14", "H -2.19 -2.36 0.87", "H -3.47 -2.36 -0.37", "H -3.11 1.17 -0.11", "H -4.22 -0.16 -0.43", "H -4.31 0.63 1.95", "H -3.89 -1.07 1.84", "H -2.63 0.11 2.17", "Al 0.94 -0.74 -3.26", "Al 2.10 -3.03 -2.94", "H -3.53 -1.28 -2.76", "H -1.70 1.07 -2.69", "H 2.54 5.01 -1.67", "H 3.42 2.64 -3.08", "O -4.59 -3.04 -2.23", "O 1.53 -3.83 -1.50", "O 0.61 -2.38 -3.93", "O -2.57 1.39 -2.98", "H -5.46 -2.91 -1.84", "O 2.87 4.30 -2.23", "O -0.65 2.82 -4.11", "O -3.46 -1.29 -3.72", "O 1.31 0.79 -4.17", "H 1.79 -4.74 -1.39", "O 4.35 0.14 -4.45", "O 3.39 -4.04 -3.63", "O 3.27 2.74 -4.03", "H -4.06 -4.76 -3.03", "O 1.05 5.36 -4.04", "O -1.23 0.14 -4.95", "O -1.75 -2.72 -5.38", "Al 4.66 -1.55 -5.11"]}, "run_times": ["the ground state of a slab in VASP, in PBEsol and then r²SCAN and then HSE06, with its answer to a field (282 atoms): 8,321 s on 16 vCPUs (Intel Xeon).", "a core hole of a slab in VASP, in PBEsol and then r²SCAN and then HSE06, 10 runs (282 atoms): 2,607 to 4,950 s each on 16 vCPUs (AMD EPYC, Intel Xeon)."]}